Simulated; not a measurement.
{"material": "amorphous SiO₂/largely crystalline HfO₂ with an oxide layer of 75% Ba and 25% Sr", "family": "dipole layers between amorphous silica and largely crystalline hafnia", "design": {"dopant": "Sr", "codopant": "Ba", "share": 75}, "added_cations_1e14_per_cm2": {"Ba": 5.44, "Sr": 1.81}, "method": "Learned potentials made this structure. NEP89 quenched the two films, and PET-MAD relaxed them, and then, with every mass set to 25 u, melted the middle of the stack at 5000 K, held it at 3200 K for 4.5 ps, cooled it to 1400 K in 9 ps and then to 100 K, and relaxed it. r²SCAN at 500 eV (PAW, Γ point, dipole correction) then relaxed it for up to 12 steps, towards 0.12 eV/Å. Atoms tagged 0 stayed where the potentials put them, and those tagged 2 moved as one body. The undoped stacks' and crystalline oxides' values were calculated beforehand in the DFT code, with the same PAW files. A threshold shift is the vacuum step of a blank, which is the same stack with a layer of HfO₂, less this stack's.", "check_against_measurements": "This method missed its check: for six elements, differences between mean shifts were 0.32 V off, where 0.25 was allowed and predicting no change gives 0.44. That supports a large change's direction, and not its size. The other quantities are unchecked. No measured shift was compared for Ba. Measured with Sr alone, in other stacks: the most negative of five caps of unknown dose (Kirsch et al., Applied Physics Letters, 2008), whose shifts were 0.25 to 0.6 V in size (Sivasubramani et al., VLSI Symposium 2007).", "limits": "There is no silicon channel, gate metal or fixed charge, and the layer was put at the interface by hand. The potentials have no explicit long-range electrostatics. PET-MAD's energies favour large dipoles more than r²SCAN's do, so it probably exaggerates differences between layers. The slab's free faces can set its gap. The melt's height is fixed by an assumed volume for each oxide, which the added thickness mostly repeats.", "note": "This is one small glass. Its step scatters from glass to glass by 0.6 to 1.2 V, depending on the layer, so only the mean of many is a prediction. A state's shares are as the DFT code divides it among the atoms, and another division would give other shares.", "zero_of_the_shifts": "The blank only adds HfO₂ to HfO₂, which should shift nothing, yet its vacuum step lies 0.26 ± 0.05 V from that of the stack with no layer, for an unknown cause. So the zero of these shifts is unsure by about that much, and those from the blank were mostly more negative than the measured ones.", "threshold_shift_of_all_cells_V": {"mean": -1.369, "standard_error": 0.078, "cells": 128, "mean_from_the_stack_with_no_layer": -1.104}, "r2SCAN": {"vacuum_step_hafnia_less_silica_eV": 0.304, "slab_gap_eV": 3.506, "highest_filled_state_shares": {"O": 0.95, "Si": 0.0, "Hf": 0.04, "Ba": 0.01, "Sr": 0.0}, "lowest_empty_state_shares": {"O": 0.63, "Si": 0.18, "Hf": 0.02, "Ba": 0.14, "Sr": 0.01}, "threshold_shift_V": -1.359, "largest_force_left_eV_per_angstrom": 0.104, "dopants": {"Ba": {"effective_coordination_number": 5.04, "oxygen_bond_angstrom": 2.665, "share_of_its_oxygens_on_Si": 0.59, "share_of_its_oxygens_on_Hf": 0.45}, "Sr": {"effective_coordination_number": 4.51, "oxygen_bond_angstrom": 2.484, "share_of_its_oxygens_on_Si": 0.3, "share_of_its_oxygens_on_Hf": 0.8}}, "Si_O_Si_bridges": 42, "oxygens_on_one_Si": 12, "O_O_bonds": 0}, "structure_from_the_learned_potentials": {"cell_angstrom": [10.5, 10.5, 30.0], "elements": "O Si O O O Si Si Si Si O O Si O O Si O O Si O O O Si O O O O O Si Si Si O O O O O Si O Si O Si O O O Si Si O O O Si Si O O Si O Si O O O O O O Si O O Si O O O O O O Si Hf O O Hf O Hf O Hf O O Hf O Hf O O O O O Hf Hf Hf O O Hf O O O Hf O Hf O Hf O O O O Hf Hf Hf Hf O Hf O O O Hf O O O O O Hf O Hf O O O O Hf O O O O Hf O O O O O Hf O O Ba O Sr Ba O Ba Ba O O O Ba Sr Ba O O O", "tags": "0001011010000111101011011110001101000101110000011001111010000110010101112222112111222211111122212211222211112211122221122121221111122111212222111111111111111111", "positions_angstrom": [[9.705, 2.914, 5.513], [5.353, 4.503, 6.924], [2.316, 9.972, 6.038], [6.313, 3.518, 10.768], [0.91, 6.389, 7.853], [0.534, 7.477, 17.494], [5.367, 4.865, 15.472], [0.956, 6.766, 6.254], [0.023, 6.734, 11.289], [6.154, 0.969, 8.119], [7.594, 1.298, 5.951], [10.492, 2.656, 8.663], [0.578, 3.699, 7.568], [7.451, 8.738, 10.304], [4.946, 2.623, 11.162], [1.226, 7.035, 10.248], [1.432, 9.864, 10.758], [9.18, 1.547, 6.289], [5.415, 10.16, 10.32], [6.654, 5.392, 6.544], [1.471, 3.315, 11.787], [0.981, 9.444, 12.332], [1.204, 1.643, 9.041], [10.168, 10.425, 12.625], [1.922, 7.182, 16.754], [5.163, 1.781, 12.472], [10.253, 5.187, 11.985], [7.882, 5.614, 7.55], [3.874, 9.891, 6.574], [2.011, 6.292, 9.039], [0.697, 8.707, 18.637], [6.502, 6.193, 10.297], [5.508, 2.968, 6.407], [2.455, 5.758, 12.358], [10.183, 0.298, 5.94], [0.75, 9.684, 6.503], [4.953, 0.424, 5.871], [7.738, 7.258, 9.826], [9.308, 1.839, 7.888], [2.54, 4.534, 11.353], [9.734, 0.472, 10.104], [3.99, 3.888, 11.556], [0.666, 5.363, 5.431], [6.073, 1.426, 6.553], [3.725, 6.947, 6.736], [9.153, 5.271, 6.705], [5.13, 4.514, 8.545], [2.332, 4.862, 9.764], [10.4, 3.618, 11.458], [10.303, 4.247, 6.246], [4.221, 5.457, 6.279], [10.025, 3.564, 9.906], [0.733, 0.112, 9.489], [7.665, 0.462, 11.726], [6.341, 4.668, 9.634], [3.804, 10.355, 8.138], [9.48, 2.399, 12.088], [2.442, 7.147, 5.8], [4.506, 8.368, 6.499], [0.769, 9.697, 8.136], [0.193, 8.203, 6.037], [6.604, 9.703, 11.345], [6.078, 8.926, 12.602], [7.91, 7.113, 8.2], [4.909, 0.551, 9.088], [0.303, 7.883, 12.41], [7.689, 4.542, 8.771], [4.357, 1.904, 9.828], [3.37, 6.848, 8.333], [2.138, 9.691, 13.371], [9.121, 6.839, 10.518], [9.245, 0.776, 11.615], [0.831, 6.564, 24.13], [0.823, 2.562, 22.562], [0.831, 5.087, 22.747], [4.329, 1.31, 24.143], [9.773, 0.426, 17.121], [2.648, 10.327, 19.459], [2.58, 5.414, 24.563], [0.87, 2.342, 20.433], [4.787, 3.501, 18.744], [9.568, 6.37, 20.781], [6.078, 3.973, 23.036], [6.081, 0.162, 24.569], [0.827, 1.307, 24.142], [7.827, 10.341, 22.748], [4.277, 0.907, 18.853], [2.505, 3.622, 20.699], [2.41, 8.961, 20.92], [9.548, 1.21, 20.522], [6.088, 5.049, 19.105], [4.374, 2.398, 20.409], [7.829, 6.563, 24.133], [4.326, 7.811, 22.555], [0.829, 10.342, 22.741], [9.421, 4.906, 19.33], [2.578, 2.604, 24.517], [7.824, 2.564, 22.557], [7.68, 0.913, 18.839], [9.508, 10.317, 19.013], [6.081, 7.853, 24.51], [7.828, 1.312, 24.141], [4.33, 10.338, 22.754], [2.579, 3.972, 23.041], [0.196, 3.409, 18.544], [1.252, 2.871, 15.64], [1.022, 0.877, 18.944], [7.887, 6.2, 18.828], [6.079, 9.225, 23.038], [9.578, 9.228, 23.027], [6.025, 10.112, 19.087], [10.261, 2.31, 16.793], [5.137, 3.238, 15.299], [4.33, 6.558, 24.138], [2.573, 7.856, 24.508], [9.571, 2.608, 24.519], [7.825, 7.813, 22.548], [0.788, 7.501, 20.48], [2.5, 6.48, 20.374], [9.58, 5.418, 24.561], [4.328, 5.087, 22.747], [7.796, 3.637, 18.95], [9.579, 7.859, 24.498], [4.279, 7.434, 20.376], [4.326, 2.56, 22.558], [2.578, 9.224, 23.033], [4.132, 8.909, 18.987], [2.649, 1.166, 20.882], [9.643, 3.706, 20.932], [7.97, 8.867, 18.898], [7.843, 7.582, 20.464], [9.58, 0.164, 24.558], [6.079, 5.412, 24.561], [9.65, 8.965, 20.857], [9.858, 7.465, 16.434], [7.735, 2.243, 20.47], [2.574, 0.162, 24.562], [6.101, 6.408, 20.675], [7.828, 5.091, 22.745], [0.831, 7.813, 22.544], [6.076, 2.604, 24.512], [9.577, 3.975, 23.042], [6.079, 3.739, 20.917], [6.022, 1.177, 20.673], [1.282, 5.767, 14.651], [6.108, 8.925, 20.808], [6.536, 2.349, 17.119], [2.986, 1.68, 14.022], [8.649, 2.885, 15.915], [7.256, 3.022, 13.648], [2.643, 4.79, 18.119], [6.35, 5.376, 14.252], [6.079, 9.639, 17.159], [0.359, 6.234, 18.597], [4.17, 8.143, 16.502], [7.594, 7.604, 16.8], [4.926, 6.741, 12.654], [3.971, 5.726, 15.346], [6.184, 5.13, 16.888], [4.609, 6.369, 18.648]]}, "structure_after_r2SCAN": {"cell_angstrom": [10.5, 10.5, 30.0], "elements": "O Si O O O Si Si Si Si O O Si O O Si O O Si O O O Si O O O O O Si Si Si O O O O O Si O Si O Si O O O Si Si O O O Si Si O O Si O Si O O O O O O Si O O Si O O O O O O Si Hf O O Hf O Hf O Hf O O Hf O Hf O O O O O Hf Hf Hf O O Hf O O O Hf O Hf O Hf O O O O Hf Hf Hf Hf O Hf O O O Hf O O O O O Hf O Hf O O O O Hf O O O O Hf O O O O O Hf O O Ba O Sr Ba O Ba Ba O O O Ba Sr Ba O O O", "tags": "0001011010000111101011011110001101000101110000011001111010000110010101112222112111222211111122212211222211112211122221122121221111122111212222111111111111111111", "positions_angstrom": [[9.705, 2.914, 5.513], [5.353, 4.503, 6.924], [2.316, 9.972, 6.038], [6.278, 3.503, 10.729], [0.91, 6.389, 7.853], [-0.194, 7.81, 17.088], [4.872, 5.132, 15.148], [0.956, 6.766, 6.254], [0.046, 6.696, 11.276], [6.154, 0.969, 8.119], [7.594, 1.298, 5.951], [10.492, 2.656, 8.663], [0.578, 3.699, 7.568], [7.467, 8.716, 10.347], [4.897, 2.631, 11.139], [1.243, 7.062, 10.226], [1.449, 9.844, 10.751], [9.18, 1.547, 6.289], [5.433, 10.143, 10.297], [6.654, 5.392, 6.544], [1.418, 3.244, 11.703], [0.985, 9.404, 12.323], [1.204, 1.643, 9.041], [10.226, 10.438, 12.637], [1.154, 7.374, 16.328], [5.128, 1.808, 12.447], [10.158, 5.143, 11.956], [7.882, 5.614, 7.55], [3.874, 9.891, 6.574], [2.011, 6.292, 9.039], [0.055, 9.057, 18.214], [6.503, 6.193, 10.294], [5.508, 2.968, 6.407], [2.21, 5.706, 12.236], [10.183, 0.298, 5.94], [0.75, 9.684, 6.503], [4.953, 0.424, 5.871], [7.752, 7.249, 9.836], [9.308, 1.839, 7.888], [2.466, 4.472, 11.283], [9.75, 0.474, 10.131], [3.945, 3.915, 11.49], [0.666, 5.363, 5.431], [6.073, 1.426, 6.553], [3.725, 6.947, 6.736], [9.153, 5.271, 6.705], [5.13, 4.514, 8.545], [2.283, 4.83, 9.694], [10.342, 3.579, 11.446], [10.303, 4.247, 6.246], [4.221, 5.457, 6.279], [9.977, 3.544, 9.891], [0.733, 0.109, 9.501], [7.679, 0.448, 11.718], [6.338, 4.678, 9.633], [3.804, 10.355, 8.138], [9.424, 2.392, 12.099], [2.442, 7.147, 5.8], [4.506, 8.368, 6.499], [0.769, 9.697, 8.136], [0.193, 8.203, 6.037], [6.617, 9.716, 11.357], [6.048, 8.998, 12.624], [7.91, 7.113, 8.2], [4.909, 0.551, 9.088], [0.258, 7.874, 12.374], [7.689, 4.542, 8.771], [4.326, 1.893, 9.806], [3.37, 6.848, 8.333], [2.19, 9.526, 13.34], [9.158, 6.805, 10.465], [9.25, 0.767, 11.65], [0.043, 6.842, 23.722], [0.034, 2.84, 22.154], [0.042, 5.365, 22.338], [3.541, 1.588, 23.735], [8.927, 0.721, 16.723], [1.811, 10.6, 19.009], [1.792, 5.691, 24.154], [0.1, 2.646, 20.031], [4.025, 3.783, 18.352], [8.806, 6.653, 20.406], [5.29, 4.251, 22.628], [5.293, 0.439, 24.161], [0.039, 1.584, 23.734], [7.039, 10.618, 22.34], [3.432, 1.195, 18.452], [1.747, 3.916, 20.318], [1.613, 9.261, 20.512], [8.81, 1.486, 20.05], [5.351, 5.304, 18.738], [3.576, 2.662, 20.0], [7.041, 6.84, 23.725], [3.537, 8.088, 22.147], [0.041, 10.62, 22.333], [8.676, 5.218, 18.953], [1.789, 2.881, 24.109], [7.036, 2.841, 22.149], [6.879, 1.179, 18.486], [8.653, 10.567, 18.585], [5.293, 8.131, 24.102], [7.04, 1.589, 23.733], [3.542, 10.616, 22.346], [1.791, 4.249, 22.633], [-0.459, 3.781, 18.201], [0.936, 2.96, 15.432], [0.307, 1.309, 18.362], [7.136, 6.489, 18.454], [5.29, 9.503, 22.63], [8.79, 9.505, 22.619], [5.17, 10.434, 18.669], [9.885, 2.475, 16.567], [4.741, 3.508, 14.89], [3.541, 6.836, 23.73], [1.784, 8.134, 24.1], [8.783, 2.885, 24.111], [7.036, 8.091, 22.14], [0.031, 7.808, 20.081], [1.753, 6.787, 19.963], [8.792, 5.696, 24.152], [3.54, 5.364, 22.339], [7.074, 3.909, 18.586], [8.791, 8.136, 24.09], [3.55, 7.739, 19.977], [3.537, 2.837, 22.149], [1.789, 9.502, 22.625], [3.331, 9.199, 18.564], [1.8, 1.431, 20.448], [8.863, 3.977, 20.531], [7.114, 9.152, 18.456], [7.061, 7.862, 20.054], [8.792, 0.441, 24.15], [5.291, 5.689, 24.153], [8.86, 9.241, 20.391], [9.078, 7.948, 16.114], [6.961, 2.52, 20.094], [1.786, 0.439, 24.153], [5.342, 6.674, 20.309], [7.04, 5.368, 22.337], [0.043, 8.09, 22.136], [5.288, 2.882, 24.104], [8.789, 4.253, 22.634], [5.314, 3.996, 20.512], [5.215, 1.448, 20.253], [0.924, 5.554, 14.508], [5.298, 9.201, 20.382], [6.2, 2.625, 16.693], [2.988, 1.752, 14.12], [8.379, 3.324, 15.64], [7.102, 3.508, 13.451], [1.91, 5.141, 17.908], [5.876, 5.739, 13.99], [5.2, 10.114, 16.69], [-0.424, 6.6, 18.214], [3.365, 8.449, 16.069], [6.832, 7.874, 16.359], [4.454, 7.136, 12.472], [3.463, 5.955, 15.03], [5.629, 5.335, 16.576], [3.92, 6.678, 18.24]]}, "run_times": ["melt and quench of 2 cells with the learned potential PET-MAD, 64 runs (160 atoms): 3,698 to 8,943 s each on 4 vCPUs (AMD EPYC, Intel Xeon).", "r²SCAN relaxation, 128 runs (160 atoms): 133 to 767 s each on 16 vCPUs (AMD EPYC, Intel Xeon).", "HSE06 single point, 4 runs (160 atoms): 456 to 1,087 s each on 16 vCPUs (AMD EPYC, Intel Xeon)."]}